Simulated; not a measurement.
{"property": "formation energy and charge levels of a defect in a 2D semiconductor or insulator", "host": "monolayer phosphorene (black phosphorus)", "formula": "P", "defect": "O on a site of P", "symbol": "O_P", "series": ["Atoms on a site of P, in monolayer phosphorene, with what is put in changing", "Monolayers with O on the site of an atom, with the host changing"], "method": "Plane-wave PAW DFT in our DFT code, on a free-standing monolayer that repeats only in its plane, with no symmetry and no vibrations. r²SCAN+rVV10 made 89 rough relaxations in a cell of 48 sites at one k-point, from different sites, remade bonds, random moves and net spins, and from the lowest neutral shapes among 120 relaxations in the learned potential PET-MAD and in another. r²SCAN+rVV10 relaxed the lowest few at each charge in the main cell of 144 sites at Γ, and HSE06, which has no dispersion here, relaxed the lowest few of those, and each charge's shape at the next. r²SCAN+rVV10 also tried HSE06's lowest. rev-vdW-DF2 relaxed only r²SCAN+rVV10's lowest, or failing that HSE06's. Each of these three functionals has its own lattice, which is held. Forces were brought under 0.025 eV/Å. The charges from −2 to +2 were tried. The screened hybrid is a single point on HSE06's structure. It is r²SCAN with a share of exact exchange that follows the sheet's calculated screening, from 7% at short range to 100% at long range. Spin–orbit coupling is only in the values that name it, which are single points with any moment along the normal. Each listed charge's lowest state in the main cell was tested by our DFT code's search for lower electronic states. A charged cell is corrected to a lone defect by our own form of the dielectric-slab correction (after Komsa and others, Phys. Rev. X 4, 031044), with r²SCAN+rVV10's static polarisabilities and the far atoms' potentials.", "lab_check_and_known_error": "This kind missed its lab check for levels, sites and ionisation energies, and passed it for the type of doping. The levels were measured by tunnelling in Mo and W dichalcogenides on substrates, while these sheets are free, and are themselves uncertain by 0.1 to 0.35 eV. With spin–orbit shifts added, HSE06's one-electron levels missed 21 measured depths by 0.30 eV on average (14% of the gap, against a mark of 10%), mostly by being shallower, and ordered 87% of clearly different pairs rightly. Its charge transition levels missed 12 by 0.29 eV (15%), the screened hybrid's by 0.27 (14%), and both ordered only 55% rightly. HSE06 had the measured type of doping in 24 of 26 cases, and the site, shape or spin in 10 of 14, some of them measured on thicker crystals, and two hosts' ionisation energies missed by 3% on average. Before doubtful measurements were set aside those were 25 of 29, 10 of 15 and, for three hosts, 6%. No formation energy was checked against a measurement. In r²SCAN+rVV10, and mostly in Mo and W dichalcogenides, a cell about twice as large moved formation energies and levels by 0.02 eV on average (under 1% of the mean energy or gap), though a shallow carrier's can move by 0.2. In that functional VASP repeated 49 formation energies to 0.02 eV on average (0.7% of their mean size), and 99 levels to under 0.01 eV (0.3% of the gap). In 59 cases from across this kind, a search with three times the starts found an HSE06 state that was over 0.1 eV lower (4% of a typical gap) at 10 of 195 charges, by up to 0.85 eV, though at none in a Mo or W dichalcogenide.", "definitions": "A defect counts as named while its guests stay near their sites and no other atom leaves its own by most of a bond. Other defects of the same atoms, such as swaps, weren't searched in full. Charge transition levels are thermodynamic, between the lowest shapes and spins found at each charge, and include the weakly screened energy of charging a sheet in vacuum. Of the band gaps, only the screened hybrid's and G₀W₀'s have that energy too, so a level just beyond another method's edge (a negative depth) can be inside a free sheet's gap. The screened hybrid's depths can be a few tenths of an eV too large, as its gap is mostly wider than G₀W₀'s and lacks spin–orbit coupling. A substrate or a dielectric would narrow the gap, and make donors and acceptors shallower. A carrier spreads over the cell if its mean weight on the outer half of the atoms is over 60% of that on all. A charge that is only such a carrier isn't counted, and a method that doesn't hold a charge has no value for its levels. A defect that is positive at mid-gap acts as a donor, and one that is negative as an acceptor, while a neutral one may still be a deep trap. There two charges are given where a level lies within 0.1 eV, and a neutral defect's spread carrier counts as given up. The screening length is 2π times the in-plane polarisability. One-electron levels are Kohn–Sham eigenvalues above that method's valence band, aligned by the far atoms with no charge correction. They're among the ten bands on either side of the last filled one, less those that spread over the cell. Without spin or spin–orbit coupling each holds two electrons. HSE06's solid reservoirs have r²SCAN+rVV10's cells, which are scaled to its own minimum unless they hold layers, chains or molecules. In a limit that is rich in one of the host's elements, the monolayer sets the other's, and no further compound is considered. A method in which the monolayer is unstable against its elements has no such limits. Heights count from the bent sheet, and nearest atoms are in Å from the defect's middle, with z along the normal. Moments are Hirshfeld's. A small v is a vacancy.", "notes": ["At the charge +2, r²SCAN+rVV10 didn't hold a further hole at the defect.", "At the charge -2, r²SCAN+rVV10 didn't hold a further electron at the defect.", "In HSE06 the charge +1 is stable over less than 0.15 eV, which is within the method's error."], "host_values": {"lattice_constants_Å": {"HSE06": [3.284, 4.583], "r²SCAN+rVV10": [3.288, 4.587], "rev-vdW-DF2": [3.309, 4.541]}, "bonds_in_HSE06_Å": {"P–P": [2.2, 2.23]}, "band_gap_eV": {"HSE06": 1.6, "screened hybrid": 2.15, "r²SCAN+rVV10": 1.03, "rev-vdW-DF2": 0.78, "r²SCAN+rVV10 with spin–orbit coupling": 1.03, "G₀W₀ from r²SCAN, on HSE06's structure": 2.18}, "valence_band_from_the_vacuum_eV": {"HSE06": -5.46, "screened hybrid": -5.76, "r²SCAN+rVV10": -5.2, "rev-vdW-DF2": -5.16, "r²SCAN+rVV10 with spin–orbit coupling": -5.2}, "static_screening_length_in_r²SCAN+rVV10_Å": 32.4}, "formation_energy_when_neutral_eV": {"from O₂ gas and black P": {"HSE06": -0.58, "r²SCAN+rVV10": -0.82, "rev-vdW-DF2": -0.89}, "with P from the monolayer itself": {"HSE06": -0.57, "r²SCAN+rVV10": -0.73, "rev-vdW-DF2": -0.79}}, "charge_with_the_Fermi_level_at_mid_gap": {"HSE06": "0", "screened hybrid": "0", "r²SCAN+rVV10": "0", "rev-vdW-DF2": "0"}, "charges_stable_within_the_gap": {"HSE06": [1, 0, -1], "screened hybrid": [1, 0, -1]}, "charge_transition_levels": [{"transition": "(+1/0)", "from_the_vacuum_eV": {"HSE06": -5.44, "screened hybrid": -5.54, "r²SCAN+rVV10": -5.47, "rev-vdW-DF2": -5.39, "r²SCAN+rVV10 with spin–orbit coupling": -5.47}, "above_the_valence_band_eV": {"HSE06": 0.02, "screened hybrid": 0.22, "r²SCAN+rVV10": -0.28, "rev-vdW-DF2": -0.24, "r²SCAN+rVV10 with spin–orbit coupling": -0.28}, "below_the_conduction_band_eV": {"HSE06": 1.58, "screened hybrid": 1.93, "r²SCAN+rVV10": 1.31, "rev-vdW-DF2": 1.02, "r²SCAN+rVV10 with spin–orbit coupling": 1.31}}, {"transition": "(0/-1)", "from_the_vacuum_eV": {"HSE06": -4.37, "screened hybrid": -4.38, "r²SCAN+rVV10": -4.4, "rev-vdW-DF2": -4.49, "r²SCAN+rVV10 with spin–orbit coupling": -4.4}, "above_the_valence_band_eV": {"HSE06": 1.09, "screened hybrid": 1.38, "r²SCAN+rVV10": 0.8, "rev-vdW-DF2": 0.67, "r²SCAN+rVV10 with spin–orbit coupling": 0.8}, "below_the_conduction_band_eV": {"HSE06": 0.5, "screened hybrid": 0.77, "r²SCAN+rVV10": 0.24, "rev-vdW-DF2": 0.12, "r²SCAN+rVV10 with spin–orbit coupling": 0.24}}], "agreement_of_the_methods": "HSE06, r²SCAN+rVV10 and rev-vdW-DF2 agree on the sign of the formation energy from the elements, and span 0.31 eV, or 35% of the largest. HSE06, screened hybrid, r²SCAN+rVV10 and rev-vdW-DF2 agree on its charge at mid-gap. From the vacuum, the 4 functionals' (+1/0) levels span 0.15 eV, or 9% of HSE06's gap. From the vacuum, the 4 functionals' (0/-1) levels span 0.12 eV, or 8% of HSE06's gap.", "states": [{"charge": 1, "method": "HSE06", "net_spin_μB": 0, "structure": "One P lies 0.87 Å inwards and 0.95 Å sideways from a site of P, with 1 O at 1.61 Å and 3 P at 2.26 (×2) and 2.34 Å. One O lies 0.22 Å outwards and 1.01 Å sideways from a site of P, with 2 P at 1.61 and 1.72 Å. From it, that site's other neighbours are 1 P at 3.23 Å. Those two sites are 2.20 Å apart, in one plane of atoms. The sheet bends by 0.2 Å across the cell.", "Bader_charges_e": ["P +0.83", "O -1.53"], "one_electron_levels_in_the_gap_eV": {"HSE06": ["1.19: empty, 98% on P", "1.42: empty, 95% on P, 5% on O", "1.52: empty, 99% on P"], "r²SCAN+rVV10 with spin–orbit coupling": ["0.73 (×2): empty", "0.91 (×2): empty"]}, "charge_correction_eV": 0.6, "nearest_atoms": ["P 0.41 -0.09 -0.01", "O -0.70 0.22 1.12", "P -2.24 0.97 1.05", "P 2.35 -0.95 0.79", "P 0.83 1.59 -1.46", "P -0.46 -1.69 -1.48", "P -2.33 1.54 -1.09", "P 4.02 0.60 0.88", "P 2.64 -1.80 -1.28", "P -3.80 -0.68 1.05", "P -2.21 -2.94 -1.00", "P -2.22 -3.83 1.05"], "next_states_found": [{"higher_by_eV": {"HSE06": 0.12}, "net_spin_μB": 0, "structure": "One O lies 0.59 Å inwards and 0.31 Å sideways from a site of P, with 2 P at 1.67 Å. From it, that site's other neighbours are 1 P at 3.04 Å. Around a taken site of P, P–P has closed from 3.50 to 3.02 Å. Of the host's atoms, these have drawn together: P–P from 3.50 to 2.20 Å. The sheet bends by 0.5 Å across the cell."}, {"higher_by_eV": {"HSE06": 0.33}, "net_spin_μB": 0, "structure": "One O lies 0.11 Å inwards and 0.79 Å sideways from a site of P, with 2 P at 1.69 Å. From it, that site's other neighbours are 1 P at 3.12 Å. The sheet bends by 0.2 Å across the cell."}]}, {"charge": 0, "method": "HSE06", "net_spin_μB": 1, "structure": "One O lies 0.62 Å inwards and 0.38 Å sideways from a site of P, with 2 P at 1.67 Å. From it, that site's other neighbours are 1 P at 2.98 Å. Around a taken site of P, P–P has closed from 3.50 to 3.02 Å. The sheet bends by 0.2 Å across the cell.", "largest_moments_μB": ["P 0.60", "P 0.07", "P 0.06"], "Bader_charges_e": ["O -1.55"], "one_electron_levels_in_the_gap_eV": {"HSE06": ["0.95: down, empty, 96% on P"], "r²SCAN+rVV10 with spin–orbit coupling": ["0.48: empty"]}, "nearest_atoms": ["O 0.00 0.00 0.44", "P 1.07 1.20 0.88", "P -0.21 -0.75 -1.04", "P -2.18 1.84 1.32", "P 2.91 -0.05 0.90", "P 1.20 2.32 -1.08", "P 1.31 -2.34 -1.10", "P -1.94 -2.10 -0.87", "P -3.66 0.21 1.23", "P 1.32 -3.05 1.02", "P -2.08 2.37 -0.81"], "next_states_found": [{"higher_by_eV": {"HSE06": 0.08}, "net_spin_μB": 1, "structure": "One O lies 0.81 Å sideways from a site of P, with 2 P at 1.68 Å. From it, that site's other neighbours are 1 P at 3.11 Å. The sheet bends by 0.2 Å across the cell."}, {"higher_by_eV": {"HSE06": 0.52}, "net_spin_μB": 1, "structure": "One P lies 0.97 Å inwards and 0.88 Å sideways from a site of P, with 1 O at 1.64 Å and 3 P at 2.25 (×2) and 2.41 Å. One O lies 0.15 Å outwards and 1.12 Å sideways from a site of P, with 2 P at 1.64 and 1.68 Å. From it, that site's other neighbours are 1 P at 3.20 Å. Those two sites are 2.20 Å apart, in one plane of atoms. The sheet bends by 0.2 Å across the cell."}]}, {"charge": -1, "method": "HSE06", "net_spin_μB": 0, "structure": "One O lies 0.57 Å inwards and 0.53 Å sideways from a site of P, with 2 P at 1.65 and 1.67 Å. From it, that site's other neighbours are 1 P at 3.04 Å. Around a taken site of P, P–P has closed from 3.50 to 3.00 Å. The sheet bends by 0.2 Å across the cell.", "Bader_charges_e": ["O -1.57"], "one_electron_levels_in_the_gap_eV": {"HSE06": ["0.52: filled, 97% on P"], "r²SCAN+rVV10 with spin–orbit coupling": ["0.43 (×2): filled"]}, "charge_correction_eV": 0.6, "nearest_atoms": ["O 0.00 0.00 0.37", "P -0.27 -0.61 -1.14", "P 0.89 1.33 0.84", "P -2.13 2.04 1.11", "P 2.80 0.11 0.78", "P 1.25 -2.20 -1.28", "P 1.04 2.49 -1.10", "P -2.02 -1.94 -1.02", "P -3.64 0.46 1.09", "P 1.25 -2.89 0.85", "P 2.89 -0.70 -1.30"]}], "lowest_neutral_shapes_of_the_search": [{"method": "r²SCAN+rVV10, roughly, in the small cell", "above_the_lowest_eV": 0.0, "net_spin_μB": 1, "structure": "One O lies 0.65 Å inwards and 0.35 Å sideways from a site of P, with 2 P at 1.67 and 1.69 Å. From it, that site's other neighbours are 1 P at 2.97 Å. Around a taken site of P, P–P has closed from 3.51 to 3.04 Å."}, {"method": "r²SCAN+rVV10, roughly, in the small cell", "above_the_lowest_eV": 0.12, "net_spin_μB": 1, "structure": "One O lies 0.85 Å sideways from a site of P, with 2 P at 1.69 Å. From it, that site's other neighbours are 1 P at 3.12 Å."}, {"method": "r²SCAN+rVV10, roughly, in the small cell", "above_the_lowest_eV": 0.32, "net_spin_μB": 1, "structure": "One O lies 1.08 Å inwards and 1.22 Å sideways from a site of P, with 2 P at 1.66 and 1.68 Å. From it, that site's other neighbours are 2 P at 2.98 and 3.22 Å. Of the host's atoms, these have drawn together: P–P from 3.51 to 2.25 Å. Of the host's atoms, these have drawn apart: P–P from 2.21 to 2.84 Å. The sheet bends by 0.3 Å across the cell."}, {"method": "r²SCAN+rVV10, roughly, in the small cell", "above_the_lowest_eV": 0.33, "net_spin_μB": 1, "structure": "One O lies 0.60 Å inwards and 0.34 Å sideways from a site of P, with 2 P at 1.67 and 1.69 Å. From it, that site's other neighbours are 1 P at 3.10 Å. Around a taken site of P, P–P has closed from 3.51 to 3.03 Å. Of the host's atoms, these have drawn together: P–P from 3.51 to 2.22 Å. The sheet bends by 0.2 Å across the cell."}], "run_times": ["r²SCAN+rVV10 single point in our DFT code (48 atoms): 12 s on 4 vCPUs (AMD EPYC).", "r²SCAN+rVV10 rough relaxations of the search, up to eight in turn, in our DFT code, 18 runs (48 atoms): 31 to 2,862 s each on 4 vCPUs (AMD EPYC, Intel Xeon).", "relaxations with a learned potential, and not DFT (48 atoms): 15 s on one shared H100.", "relaxations with the learned potential PET-MAD, and not DFT (48 atoms): 77 s on 16 vCPUs (Intel Xeon).", "r²SCAN+rVV10 single point in our DFT code, 5 runs (144 atoms): 39 to 104 s each on 16 vCPUs (AMD EPYC).", "r²SCAN+rVV10 relaxation in our DFT code, 13 runs (144 atoms): 91 to 729 s each on 16 vCPUs (AMD EPYC, Intel Xeon).", "HSE06 single point in our DFT code (144 atoms): 12 s on one H200.", "HSE06 relaxation in our DFT code, 9 runs (144 atoms): 16 to 35 s each on one H200.", "HSE06 relaxation in our DFT code (144 atoms): 28 s on one H100.", "HSE06 search for a lower electronic state in our DFT code (144 atoms): 42 s on one H100.", "HSE06 search for a lower electronic state in our DFT code, in which at least one calculation stopped for want of memory (144 atoms): 1,428 s on 16 vCPUs (Intel Xeon).", "HSE06 search for a lower electronic state in our DFT code (144 atoms): 546 s on 60 vCPUs (Intel Xeon).", "r²SCAN+rVV10 search for a lower electronic state in our DFT code, 5 runs (144 atoms): 138 to 812 s each on 16 vCPUs (AMD EPYC, Intel Xeon).", "screened hybrid single point in our DFT code (144 atoms): 36 s on one H200.", "screened hybrid single point with a search for a lower electronic state in our DFT code, 3 runs (144 atoms): 46 to 114 s each on one H200.", "rev-vdW-DF2 single point in our DFT code (144 atoms): 42 s on 16 vCPUs (AMD EPYC).", "rev-vdW-DF2 relaxation with a search for a lower electronic state in our DFT code, 3 runs (144 atoms): 151 to 195 s each on 16 vCPUs (AMD EPYC).", "r²SCAN+rVV10 spin–orbit single point in our DFT code (144 atoms): 17 s on one H200.", "r²SCAN+rVV10 spin–orbit single point with a search for a lower electronic state in our DFT code, 2 runs (144 atoms): 14 to 15 s each on one H200.", "HSE06 search for a lower electronic state in our DFT code, 2 runs (144 atoms): 32 to 43 s each on one H200.", "HSE06 search for a lower electronic state in our DFT code (144 atoms): 3,152 s on 16 vCPUs (Intel Xeon).", "r²SCAN+rVV10 spin–orbit single point with a search for a lower electronic state in our DFT code (144 atoms): 33 s on one H100."]}